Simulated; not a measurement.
{"formula": "V2O3", "space_group": "Pbca", "property": "magnetic ground state among collinear orders", "method": {"name": "r²SCAN+U (U = 1 eV on V)", "program": "dft", "known_error": "On oxides and halides with a U in our tests, it told rightly whether a magnet has a net moment or is an antiferromagnet in 158 of 184, missed measured ordered moments by 0.3 μB on average, and gave an order to 10 of 11 that really have none. Its competing phases and elements may have used any of our builds. Put on one zero, their energies agreed within 0.13 meV per atom in nine of ten, but about one magnetic run in fifty ended in another state."}, "notes": ["The moments are spins alone, and a site's is that within a sphere whose radius is about 0.4 of its atom's shortest bond.", "A label such as V1 counts that element's sites, in the structure's order.", "In our tests on oxides, the gap in r²SCAN with a U missed measured ones by 0.5 eV on average, and was about as often too wide as too narrow."], "caution": "Some of these results are doubtful; see the notes after them.", "structure": {"cell": {"a": 5.038, "b": 5.368, "c": 14.787}, "sites": [["V", "8c", -0.0026, 0.1758, 0.073], ["V", "8c", -0.0015, 0.2436, 0.3218], ["O", "8c", 0.1407, 0.1137, 0.2018], ["O", "8c", 0.1555, 0.6725, 0.5489], ["O", "8c", 0.2009, 0.5307, 0.8748]], "relaxed_in": "r²SCAN+U (U = 1 eV on V)", "starting_structure": "a calculated one from the Materials Project"}, "values": {"magnetic_order": "antiferromagnetic", "kind_of_order_is_decided_in_this_method": true, "net_moment_μB_per_formula_unit": 0.0, "site_moments_μB": {"V1": [1.47, -1.47], "V2": [1.56, -1.56]}, "list_of_orders": [{"order": "the ground state's order (spins opposed in none of the V1–V2 pairs at 2.81 Å, all of the V1–V1 pairs at 2.90 Å, none at 3.67 Å, none at 3.70 Å, all of the V1–V2 pairs at 3.75 Å and all of the V2–V2 pairs at 5.85 Å)", "energy_meV_per_magnetic_atom": -5.2}, {"order": "parallel spins", "energy_meV_per_magnetic_atom": 0}, {"order": "spins opposed in 1/4 of the V1–V2 pairs at 2.81 Å, half of the V1–V1 pairs at 2.90 Å, half at 3.67 Å, half at 3.70 Å, 1/4 of the V1–V2 pairs at 3.75 Å and none of the V2–V2 pairs at 5.85 Å", "energy_meV_per_magnetic_atom": 2.1}, {"order": "spins opposed in all of the V1–V2 pairs at 2.81 Å, none of the V1–V1 pairs at 2.90 Å, none at 3.67 Å, none at 3.70 Å, all of the V1–V2 pairs at 3.75 Å and none of the V2–V2 pairs at 5.85 Å", "energy_meV_per_magnetic_atom": 13.9}]}, "ground_state": {"method": "r²SCAN+U", "program": "dft", "energy_above_hull_meV_per_atom": 25}, "notes_on_the_results": {"notes": ["By their coarse meshes of k-points, the list's energies can be several meV off.", "The crystal lies 25 meV per atom above another structure of this formula, a measured one (COD 1532125) in space group C2/c.", "Spins are parallel out to 2.79 Å, and opposed in all of the V1–V1 pairs at 2.87 Å and in none of the V1–V2 pairs at 2.98 Å.", "This is the lowest state found from 82 collinear starts. The list's distances and energies, per V, are from rougher runs with fewer k-points, on the structure relaxed from parallel spins. With the two compared states relaxed and with the full k-points, this state lies 9.8 meV per V below parallel spins. The list leaves out further states, from +4.0 up.", "The electrons with a U may settle in several states, and this is the lowest that a search found in this cell."]}}